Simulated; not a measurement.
{"material": "Pd₅B₂ on CdTe(001)", "family": "metallic compounds on III–V and II–VI semiconductors", "design": {"semiconductor": "CdTe", "face": "(001)", "contact": "Pd5B2"}, "name": "Pd₅B₂ on CdTe(001)", "semiconductor": "CdTe", "semiconductor_face": "(001)", "contact": "Pd5B2", "contact_structure": "relaxed from COD 1525620", "contact_space_group": "C2/c", "spin": "none, so any magnetic order is left out", "terminating_element": null, "segregated_element": null, "method": "Periodic cells of alternating semiconductor and contact, each with two interfaces and its own orientation of the contact, which takes the strain. The learned potential PET-MAD chose each cell's endings and arrangement. Our DFT code then relaxed all but the semiconductor's middle in r²SCAN (PAW, 480 eV). A barrier joins r²SCAN's Fermi level to the bulk's HSE06 band edges through the electrostatic potential in that middle, with spin–orbit coupling in the valence edge. It and the interface energy are means of the cell's two interfaces. The interface energy is against the bulk semiconductor and the strained contact, whose strain energy is the learned potential's, at the chemical potentials given, which are in the middle of any range that is left free, and against the pure element for any added atoms. That with no reservoir has each cell at the potentials that favour it least, of those that the two crystals allow. A relaxation has settled once its forces are under 0.12 eV/Å and the next step promises under 0.03 eV, or once they are under 0.35 eV/Å and two steps have gained under 0.03 eV.", "check_against_measurements": {"summary": "This method failed its comparison with measurements on such contacts. Against 47 published barriers of cleanly laid contacts on III–V crystals, nearly all pure metals and two on an antimony-covered face, it was 0.30 eV off (root mean square), and 0.19 eV too low on average. The difference between two contacts on one crystal was 0.22 eV off, which is worse than the 0.17 eV of predicting none, though the difference between two semiconductors under one metal did beat that. These compounds, the ordered alloys and interface energies are unchecked. So these values are this method's, and aren't known to be a real contact's.", "properties": {}}, "notes": ["every interface is clean and at 0 K; the search lets the outer 3 to 4 Å of each crystal mix, which for a reactive metal can take up most or all of the contact, as that may be only 11 Å thick", "the search is short and can miss the lowest arrangement, and the barriers have no image lowering or band bending", "the k-mesh is shifted to leave out the zone's centre, so states at a band's very edge aren't sampled; a negative barrier means that the Fermi level lies in the band, and its size is rough", "VASP supplied the band edges' small steps from the k-mesh to the true extrema, and the spin–orbit shift", "the comparison with measurements above has no II–VI crystal; in a separate one, electron barriers on ZnS, ZnTe and CdTe were nearly 0.4 eV too low"], "caution": "Some of these results are doubtful; see the notes after them.", "electron_barrier_eV": 0.51, "hole_barrier_eV": 0.73, "hse06_band_gap_eV": 1.24, "interface_energy_J_per_m2": 0.65, "interface_energy_with_no_reservoir_J_per_m2": 0.96, "values_are": "means over the cells", "cells_without_a_result": 0, "barrier_standard_error_eV": 0.12, "barrier_standard_error_is": "from these cells' scatter", "chemical_potentials_against_the_elements_eV": {"Cd": -0.57, "Te": -0.57, "Pd": -0.19, "B": -0.47}, "cells": [{"contact_face": "(001)", "contact_strains_percent": [6.2, -4.8], "area_angstrom2": 64.6, "formula": "B16Cd23Pd48Te24", "electron_barrier_eV": 0.39, "hole_barrier_eV": 0.86, "interface_energy_J_per_m2": 0.72, "rough_electron_barriers_at_the_semiconductors_upper_and_lower_faces_from_the_field_in_its_middle_eV": [0.25, 0.53], "k_mesh": [4, 4, 1], "largest_force_eV_per_angstrom": 0.067, "relaxation_settled": true, "thickest_mixed_layer_angstrom": 0.8, "contact_atoms": 64, "contact_atoms_over_3.6_angstrom_from_the_semiconductors": 40, "structure_from_the_learned_potential": {"lattice_angstrom": [[4.639, 4.639, 0.0], [-9.278, 4.639, 0.0], [2.13, -3.317, 37.501]], "species": ["Pd", "Pd", "Pd", "Pd", "Pd", "Pd", "B", "B", "B", "Pd", "B", "Pd", "Pd", "Pd", "Pd", "Pd", "Pd", "Pd", "Pd", "Te", "Te", "Pd", "Te", "Cd", "Cd", "Cd", "Te", "Te", "Te", "Cd", "Cd", "Cd", "Te", "Te", "Te", "Cd", "Cd", "Cd", "Te", "Te", "Te", "Cd", "Cd", "Cd", "Te", "Te", "Te", "Cd", "Cd", "Cd", "Te", "Te", "Te", "Cd", "Cd", "Cd", "Te", "Te", "Te", "Cd", "Cd", "Cd", "Te", "Te", "Te", "Cd", "Pd", "Cd", "Pd", "Pd", "Pd", "Pd", "Pd", "B", "Pd", "Pd", "B", "B", "Pd", "Pd", "B", "Pd", "Pd", "Pd", "Pd", "Pd", "Pd", "Pd", "Pd", "B", "B", "B", "B", "Pd", "Pd", "Pd", "Pd", "Pd", "Pd", "Pd", "Pd", "Pd", "Pd", "B", "B", "B", "B", "Pd", "Pd", "Pd", "Pd"], "cartesian_positions_angstrom": [[3.227, 4.15, -15.795], [-3.666, 4.108, -15.613], [-3.653, 9.754, -15.3], [-1.266, 5.231, -15.141], [-3.825, 6.75, -14.778], [-1.577, 2.211, -14.727], [-5.464, 4.907, -14.699], [0.92, 4.928, -14.634], [-4.756, 8.531, -13.953], [-6.443, 6.574, -13.867], [-2.253, 4.3, -13.608], [0.519, 6.642, -13.522], [-2.077, 8.403, -13.438], [-0.202, 3.825, -12.928], [2.516, 4.583, -13.23], [-4.176, 4.686, -12.908], [-8.885, 5.591, -12.595], [-1.869, 5.898, -12.13], [-4.484, 7.51, -12.065], [-1.939, 2.095, -11.721], [-7.185, 7.348, -11.394], [0.295, 7.376, -10.824], [-2.126, 8.352, -10.874], [-0.254, 4.657, -10.197], [-3.841, 5.358, -10.23], [-4.82, 9.332, -9.855], [-4.554, 2.2, -8.206], [-0.054, 2.417, -8.271], [-4.686, 7.017, -8.11], [-2.278, 2.318, -6.54], [-2.271, 6.973, -6.596], [2.21, 2.306, -6.542], [-2.32, 4.639, -4.92], [-6.959, 4.639, -4.92], [2.32, 4.639, -4.92], [0.0, 0.0, -3.28], [0.0, 4.639, -3.28], [-4.639, 4.639, -3.28], [0.0, 2.32, -1.64], [0.0, 6.959, -1.64], [-4.639, 6.959, -1.64], [-2.32, 6.959, 0.0], [2.32, 2.32, 0.0], [-2.32, 2.32, 0.0], [-6.959, 4.639, 1.64], [2.32, 4.639, 1.64], [-2.32, 4.639, 1.64], [0.0, 4.639, 3.28], [-4.639, 4.639, 3.28], [0.0, 0.0, 3.28], [0.0, 6.959, 4.92], [-4.639, 6.959, 4.92], [0.0, 2.32, 4.92], [2.32, 2.356, 6.549], [-2.312, 2.255, 6.54], [-2.32, 6.943, 6.54], [-2.252, 4.598, 8.15], [-7.094, 4.651, 8.154], [2.36, 4.634, 8.282], [-4.69, 4.607, 9.564], [0.027, 4.685, 9.879], [-0.005, 0.054, 10.026], [-4.193, 6.784, 11.345], [-0.254, 7.062, 11.418], [0.188, 2.404, 11.638], [-2.67, 3.704, 12.681], [3.703, 3.983, 12.783], [-6.11, 5.684, 13.251], [1.063, 5.612, 13.382], [-1.04, 1.848, 13.911], [-3.429, 6.236, 13.858], [-5.526, 3.02, 14.023], [1.391, 2.92, 14.005], [2.638, 4.644, 14.534], [-8.135, 4.518, 14.551], [-1.202, 4.68, 14.7], [-4.151, 4.513, 14.896], [-2.504, 7.565, 15.466], [-3.123, 2.836, 15.531], [-5.518, 7.584, 15.506], [-0.177, 2.994, 15.552], [-5.839, 4.827, 16.065], [1.156, 4.755, 16.083], [-1.033, 1.053, 16.483], [-3.346, 5.726, 16.477], [1.409, 2.068, 16.771], [-0.911, 6.752, 16.749], [-3.494, 8.346, 17.317], [-1.172, 3.652, 17.376], [-5.301, 6.511, 17.39], [-2.892, 1.859, 17.454], [0.405, 0.858, 18.2], [-1.868, 5.51, 18.186], [3.164, 3.636, 18.276], [-3.81, 3.627, 18.266], [-6.378, 5.311, 18.802], [0.592, 5.308, 18.74], [-3.905, 6.255, 19.131], [-1.576, 1.586, 19.249], [0.88, 2.588, 19.516], [-1.486, 7.258, 19.529], [-8.756, 4.45, 20.079], [-1.794, 4.453, 20.041], [2.231, 4.337, 20.106], [-4.834, 4.356, 20.077], [-3.114, 7.391, 20.98], [-0.691, 2.764, 20.925], [-6.027, 7.276, 21.007], [-3.725, 2.645, 20.952], [-6.398, 4.515, 21.624], [0.595, 4.556, 21.444]]}, "structure_relaxed_in_r2scan": {"lattice_angstrom": [[4.639, 4.639, 0.0], [-9.278, 4.639, 0.0], [2.097, -3.311, 37.504]], "species": ["Pd", "Pd", "Pd", "Pd", "Pd", "Pd", "B", "B", "B", "Pd", "B", "Pd", "Pd", "Pd", "Pd", "Pd", "Pd", "Pd", "Pd", "Te", "Te", "Pd", "Te", "Cd", "Cd", "Cd", "Te", "Te", "Te", "Cd", "Cd", "Cd", "Te", "Te", "Te", "Cd", "Cd", "Cd", "Te", "Te", "Te", "Cd", "Cd", "Cd", "Te", "Te", "Te", "Cd", "Cd", "Cd", "Te", "Te", "Te", "Cd", "Cd", "Cd", "Te", "Te", "Te", "Cd", "Cd", "Cd", "Te", "Te", "Te", "Cd", "Pd", "Cd", "Pd", "Pd", "Pd", "Pd", "Pd", "B", "Pd", "Pd", "B", "B", "Pd", "Pd", "B", "Pd", "Pd", "Pd", "Pd", "Pd", "Pd", "Pd", "Pd", "B", "B", "B", "B", "Pd", "Pd", "Pd", "Pd", "Pd", "Pd", "Pd", "Pd", "Pd", "Pd", "B", "B", "B", "B", "Pd", "Pd", "Pd", "Pd"], "cartesian_positions_angstrom": [[3.264, 4.142, -15.796], [-3.654, 4.11, -15.613], [-3.61, 9.729, -15.335], [-1.233, 5.176, -15.209], [-3.777, 6.745, -14.777], [-1.52, 2.162, -14.782], [-5.468, 4.893, -14.704], [0.91, 4.944, -14.666], [-4.756, 8.518, -13.976], [-6.413, 6.588, -13.902], [-2.242, 4.445, -13.595], [0.502, 6.64, -13.571], [-2.048, 8.396, -13.433], [-0.278, 3.801, -12.902], [2.479, 4.612, -13.245], [-4.175, 4.696, -12.925], [-8.877, 5.606, -12.668], [-1.877, 5.922, -12.084], [-4.484, 7.552, -12.081], [-1.956, 2.104, -11.678], [-7.188, 7.368, -11.403], [0.277, 7.413, -10.844], [-2.176, 8.364, -10.849], [-0.25, 4.666, -10.194], [-3.871, 5.379, -10.225], [-4.878, 9.322, -9.859], [-4.563, 2.212, -8.202], [-0.061, 2.403, -8.265], [-4.703, 7.013, -8.078], [-2.288, 2.315, -6.546], [-2.278, 6.972, -6.602], [2.192, 2.303, -6.542], [-2.32, 4.639, -4.92], [-6.959, 4.639, -4.92], [2.32, 4.639, -4.92], [0.0, 0.0, -3.28], [0.0, 4.639, -3.28], [-4.639, 4.639, -3.28], [0.0, 2.32, -1.64], [0.0, 6.959, -1.64], [-4.639, 6.959, -1.64], [-2.32, 6.959, 0.0], [2.32, 2.32, 0.0], [-2.32, 2.32, 0.0], [-6.959, 4.639, 1.64], [2.32, 4.639, 1.64], [-2.32, 4.639, 1.64], [0.0, 4.639, 3.28], [-4.639, 4.639, 3.28], [0.0, 0.0, 3.28], [0.0, 6.959, 4.92], [-4.639, 6.959, 4.92], [0.0, 2.32, 4.92], [2.32, 2.328, 6.561], [-2.314, 2.275, 6.542], [-2.321, 6.954, 6.556], [-2.266, 4.602, 8.158], [-7.134, 4.643, 8.181], [2.331, 4.638, 8.24], [-4.718, 4.61, 9.559], [0.029, 4.68, 9.891], [-0.121, 0.056, 10.065], [-4.167, 6.794, 11.313], [-0.255, 7.061, 11.427], [0.277, 2.412, 11.618], [-2.681, 3.704, 12.7], [3.702, 3.942, 12.791], [-6.093, 5.656, 13.242], [1.102, 5.569, 13.354], [-1.017, 1.836, 13.883], [-3.428, 6.249, 13.85], [-5.513, 2.965, 14.053], [1.404, 2.903, 14.051], [2.687, 4.639, 14.564], [-8.135, 4.515, 14.575], [-1.208, 4.684, 14.725], [-4.118, 4.525, 14.928], [-2.483, 7.593, 15.505], [-3.098, 2.841, 15.517], [-5.501, 7.592, 15.506], [-0.17, 2.992, 15.552], [-5.832, 4.848, 16.046], [1.165, 4.777, 16.083], [-1.016, 1.06, 16.474], [-3.336, 5.746, 16.494], [1.412, 2.078, 16.792], [-0.906, 6.776, 16.771], [-3.482, 8.356, 17.331], [-1.149, 3.653, 17.378], [-5.287, 6.508, 17.388], [-2.906, 1.853, 17.446], [0.382, 0.865, 18.211], [-1.86, 5.506, 18.2], [3.165, 3.627, 18.27], [-3.8, 3.63, 18.26], [-6.365, 5.298, 18.794], [0.581, 5.312, 18.746], [-3.904, 6.256, 19.136], [-1.584, 1.576, 19.23], [0.871, 2.58, 19.524], [-1.473, 7.254, 19.526], [-8.766, 4.451, 20.073], [-1.817, 4.456, 20.045], [2.206, 4.341, 20.103], [-4.833, 4.352, 20.084], [-3.098, 7.383, 20.966], [-0.724, 2.772, 20.912], [-6.029, 7.294, 20.987], [-3.698, 2.652, 20.945], [-6.395, 4.526, 21.618], [0.581, 4.559, 21.446]]}}, {"contact_face": "(100)", "contact_strains_percent": [4.4, -5.5], "area_angstrom2": 107.6, "formula": "B32Cd34Pd90Te39", "electron_barrier_eV": 0.63, "hole_barrier_eV": 0.61, "interface_energy_J_per_m2": 0.58, "rough_electron_barriers_at_the_semiconductors_upper_and_lower_faces_from_the_field_in_its_middle_eV": [0.71, 0.56], "k_mesh": [4, 4, 1], "largest_force_eV_per_angstrom": 0.053, "relaxation_settled": true, "thickest_mixed_layer_angstrom": 0.4, "contact_atoms": 122, "contact_atoms_over_3.6_angstrom_from_the_semiconductors": 85, "structure_from_the_learned_potential": {"lattice_angstrom": [[4.639, 9.278, 0.0], [-9.278, 4.639, 0.0], [-3.363, -1.034, 37.66]], "species": ["Pd", "Pd", "Pd", "Pd", "Pd", "Pd", "Pd", "Pd", "B", "B", "B", "B", "B", "B", "B", "B", "Pd", "Pd", "Pd", "Pd", "Pd", "Pd", "Pd", "Pd", "Pd", "Pd", "Pd", "Pd", "Pd", "Pd", "Pd", "Pd", "Te", "Te", "Te", "Te", "Pd", "Cd", "Cd", "Cd", "Cd", "Cd", "Te", "Te", "Te", "Te", "Te", "Cd", "Cd", "Cd", "Cd", "Cd", "Te", "Te", "Te", "Te", "Te", "Cd", "Cd", "Cd", "Cd", "Cd", "Te", "Te", "Te", "Te", "Te", "Cd", "Cd", "Cd", "Cd", "Cd", "Te", "Te", "Te", "Te", "Te", "Cd", "Cd", "Cd", "Cd", "Cd", "Te", "Te", "Te", "Te", "Te", "Cd", "Cd", "Cd", "Cd", "Cd", "Te", "Te", "Te", "Te", "Te", "Cd", "Cd", "Cd", "Pd", "Cd", "Te", "Te", "Te", "Te", "Te", "Pd", "Pd", "Pd", "Pd", "Pd", "Pd", "Pd", "Pd", "Pd", "Pd", "Pd", "Pd", "Pd", "Pd", "Pd", "Pd", "B", "B", "B", "B", "B", "B", "B", "B", "Pd", "Pd", "Pd", "Pd", "Pd", "Pd", "Pd", "Pd", "Pd", "Pd", "Pd", "Pd", "Pd", "Pd", "Pd", "Pd", "B", "B", "B", "B", "B", "B", "B", "B", "Pd", "Pd", "Pd", "Pd", "Pd", "Pd", "Pd", "Pd", "Pd", "Pd", "Pd", "Pd", "Pd", "Pd", "Pd", "Pd", "Pd", "Pd", "Pd", "Pd", "Pd", "Pd", "Pd", "Pd", "B", "B", "B", "B", "B", "B", "B", "B", "Pd", "Pd", "Pd", "Pd", "Pd", "Pd", "Pd", "Pd"], "cartesian_positions_angstrom": [[0.172, 6.979, -15.122], [-2.485, 7.47, -15.082], [2.14, 5.111, -15.093], [-2.148, 2.352, -15.034], [-4.452, 9.324, -15.046], [-0.16, 0.464, -15.029], [-4.831, 2.755, -14.985], [-6.711, 4.703, -14.975], [-0.743, 8.573, -14.185], [-5.443, 10.854, -14.138], [0.329, 4.968, -14.162], [-3.278, 3.868, -14.133], [-7.838, 6.178, -14.112], [-4.292, 7.314, -14.108], [2.614, 9.72, -14.099], [-2.051, 12.07, -14.047], [-1.652, 5.265, -13.691], [2.373, 7.617, -13.639], [-2.17, 9.982, -13.592], [-6.273, 7.59, -13.586], [0.071, 2.914, -13.472], [-4.0, 12.253, -13.393], [0.718, 9.948, -13.316], [-4.494, 5.328, -13.227], [-0.642, 7.667, -12.333], [-3.643, 7.948, -12.247], [-2.785, 3.181, -12.262], [-5.577, 10.127, -12.218], [-5.882, 2.927, -12.154], [3.469, 9.769, -12.227], [-7.397, 5.442, -12.192], [0.789, 5.254, -12.158], [-2.384, 5.681, -11.211], [2.0, 7.467, -11.082], [-7.019, 7.935, -11.075], [-1.789, 9.708, -10.99], [-0.332, 2.641, -10.792], [-3.85, 12.77, -10.681], [1.452, 10.495, -10.464], [-5.283, 4.804, -10.26], [-4.449, 9.156, -9.713], [-0.241, 4.728, -9.091], [-4.569, 2.547, -8.35], [-4.561, 11.559, -8.21], [-0.118, 1.99, -8.21], [-4.7, 6.806, -8.188], [-0.045, 7.247, -8.099], [2.293, 6.963, -6.56], [-2.4, 2.342, -6.544], [-2.36, 6.94, -6.526], [-2.208, 11.572, -6.596], [-7.032, 6.965, -6.584], [2.32, 9.278, -4.92], [-2.32, 4.639, -4.92], [-2.32, 9.278, -4.92], [-6.959, 4.639, -4.92], [-6.959, 9.278, -4.92], [-4.639, 9.278, -3.28], [0.0, 0.0, -3.28], [0.0, 4.639, -3.28], [0.0, 9.278, -3.28], [-4.639, 4.639, -3.28], [-4.639, 11.598, -1.64], [0.0, 2.32, -1.64], [0.0, 6.959, -1.64], [0.0, 11.598, -1.64], [-4.639, 6.959, -1.64], [-2.32, 6.959, 0.0], [-2.32, 11.598, 0.0], [-6.959, 6.959, 0.0], [2.32, 6.959, 0.0], [-2.32, 2.32, 0.0], [-2.32, 9.278, 1.64], [-6.959, 4.639, 1.64], [-6.959, 9.278, 1.64], [2.32, 9.278, 1.64], [-2.32, 4.639, 1.64], [0.0, 4.639, 3.28], [0.0, 9.278, 3.28], [-4.639, 4.639, 3.28], [-4.639, 9.278, 3.28], [0.0, 0.0, 3.28], [0.0, 6.959, 4.92], [0.0, 11.598, 4.92], [-4.639, 6.959, 4.92], [-4.639, 11.598, 4.92], [0.0, 2.32, 4.92], [-6.974, 6.869, 6.571], [2.313, 6.905, 6.558], [-2.298, 2.379, 6.555], [-2.301, 6.89, 6.55], [-2.301, 11.574, 6.579], [-2.493, 9.241, 8.117], [-2.556, 4.631, 8.208], [2.43, 9.256, 8.153], [-6.75, 9.21, 8.201], [-7.208, 4.652, 8.339], [-0.044, 4.502, 9.349], [-0.064, 9.387, 9.39], [-4.793, 13.523, 10.239], [2.324, 4.897, 10.893], [-6.433, 5.51, 10.91], [-4.355, 10.187, 11.048], [-5.11, 2.538, 11.092], [-2.681, 6.85, 11.142], [0.98, 7.181, 11.215], [-1.127, 2.347, 11.279], [-5.176, 7.585, 12.199], [-3.006, 12.209, 12.236], [-0.726, 5.085, 12.262], [-1.565, 9.595, 12.3], [3.39, 7.407, 12.353], [-3.935, 4.892, 12.35], [1.248, 2.768, 12.345], [1.395, 9.773, 12.373], [-0.386, 0.634, 13.415], [1.951, 5.254, 13.59], [-6.702, 5.163, 13.629], [-2.194, 2.831, 13.655], [0.112, 7.453, 13.66], [-4.42, 9.82, 13.667], [-5.048, 2.77, 13.697], [-2.696, 7.476, 13.675], [-4.684, 7.727, 14.197], [-1.219, 8.971, 14.233], [-8.124, 6.542, 14.197], [-2.373, 12.416, 14.224], [2.296, 10.017, 14.213], [-0.024, 5.376, 14.226], [-3.563, 4.26, 14.27], [-5.812, 11.202, 14.294], [-4.204, 12.381, 15.098], [-6.512, 7.692, 15.082], [2.4, 8.101, 15.128], [0.088, 3.441, 15.108], [-1.874, 5.302, 15.147], [-2.24, 10.462, 15.218], [-4.542, 5.813, 15.197], [0.444, 9.94, 15.211], [0.627, 6.078, 16.158], [-4.011, 8.431, 16.142], [-1.687, 1.435, 16.145], [-6.323, 3.788, 16.17], [-5.965, 10.306, 16.208], [-1.346, 7.949, 16.162], [-8.284, 5.664, 16.149], [-3.66, 3.311, 16.176], [-0.039, 2.302, 17.458], [-4.677, 4.63, 17.489], [2.266, 6.937, 17.51], [-2.375, 9.281, 17.444], [-5.673, 8.435, 17.441], [-1.027, 6.118, 17.454], [-3.365, 13.099, 17.432], [1.284, 10.744, 17.436], [1.51, 3.771, 17.615], [-3.124, 6.09, 17.642], [3.814, 8.405, 17.645], [-0.817, 10.717, 17.684], [-1.271, 3.997, 17.625], [-5.922, 6.33, 17.627], [1.042, 8.636, 17.66], [-3.6, 10.996, 17.666], [-8.342, 5.589, 18.887], [-3.696, 3.271, 18.88], [-6.021, 10.231, 18.928], [-1.382, 7.923, 18.884], [0.633, 6.134, 18.884], [-4.009, 8.466, 18.851], [-1.693, 1.499, 18.877], [-6.337, 3.82, 18.883], [-6.454, 7.724, 20.084], [-1.807, 5.41, 20.081], [-4.14, 12.38, 20.137], [0.5, 10.05, 20.125], [0.059, 3.338, 20.085], [-4.592, 5.651, 20.075], [2.369, 7.981, 20.13], [-2.291, 10.293, 20.129], [1.609, 4.78, 20.354], [-3.04, 7.103, 20.284], [3.914, 9.438, 20.32], [-0.746, 11.74, 20.31], [-2.032, 3.302, 20.334], [-6.68, 5.621, 20.354], [0.267, 7.944, 20.335], [-4.383, 10.284, 20.374], [-8.36, 5.667, 21.623], [-3.74, 3.306, 21.577], [-6.055, 10.328, 21.649], [-1.408, 7.992, 21.606], [-1.769, 1.447, 21.6], [-6.438, 3.759, 21.598], [0.552, 6.107, 21.597], [-4.082, 8.427, 21.559]]}, "structure_relaxed_in_r2scan": {"lattice_angstrom": [[4.639, 9.278, 0.0], [-9.278, 4.639, 0.0], [-3.367, -1.032, 37.674]], "species": ["Pd", "Pd", "Pd", "Pd", "Pd", "Pd", "Pd", "Pd", "B", "B", "B", "B", "B", "B", "B", "B", "Pd", "Pd", "Pd", "Pd", "Pd", "Pd", "Pd", "Pd", "Pd", "Pd", "Pd", "Pd", "Pd", "Pd", "Pd", "Pd", "Te", "Te", "Te", "Te", "Pd", "Cd", "Cd", "Cd", "Cd", "Cd", "Te", "Te", "Te", "Te", "Te", "Cd", "Cd", "Cd", "Cd", "Cd", "Te", "Te", "Te", "Te", "Te", "Cd", "Cd", "Cd", "Cd", "Cd", "Te", "Te", "Te", "Te", "Te", "Cd", "Cd", "Cd", "Cd", "Cd", "Te", "Te", "Te", "Te", "Te", "Cd", "Cd", "Cd", "Cd", "Cd", "Te", "Te", "Te", "Te", "Te", "Cd", "Cd", "Cd", "Cd", "Cd", "Te", "Te", "Te", "Te", "Te", "Cd", "Cd", "Cd", "Pd", "Cd", "Te", "Te", "Te", "Te", "Te", "Pd", "Pd", "Pd", "Pd", "Pd", "Pd", "Pd", "Pd", "Pd", "Pd", "Pd", "Pd", "Pd", "Pd", "Pd", "Pd", "B", "B", "B", "B", "B", "B", "B", "B", "Pd", "Pd", "Pd", "Pd", "Pd", "Pd", "Pd", "Pd", "Pd", "Pd", "Pd", "Pd", "Pd", "Pd", "Pd", "Pd", "B", "B", "B", "B", "B", "B", "B", "B", "Pd", "Pd", "Pd", "Pd", "Pd", "Pd", "Pd", "Pd", "Pd", "Pd", "Pd", "Pd", "Pd", "Pd", "Pd", "Pd", "Pd", "Pd", "Pd", "Pd", "Pd", "Pd", "Pd", "Pd", "B", "B", "B", "B", "B", "B", "B", "B", "Pd", "Pd", "Pd", "Pd", "Pd", "Pd", "Pd", "Pd"], "cartesian_positions_angstrom": [[0.143, 6.966, -15.167], [-2.508, 7.471, -15.117], [2.123, 5.116, -15.13], [-2.172, 2.338, -15.061], [-4.472, 9.322, -15.093], [-0.171, 0.482, -15.065], [-4.847, 2.764, -14.989], [-6.737, 4.686, -14.994], [-0.725, 8.564, -14.2], [-5.455, 10.838, -14.158], [0.331, 4.975, -14.157], [-3.271, 3.876, -14.16], [-7.825, 6.19, -14.124], [-4.304, 7.323, -14.102], [2.623, 9.703, -14.109], [-2.054, 12.062, -14.036], [-1.662, 5.268, -13.707], [2.346, 7.587, -13.656], [-2.167, 9.962, -13.602], [-6.292, 7.627, -13.582], [0.048, 2.915, -13.512], [-4.033, 12.256, -13.435], [0.72, 9.961, -13.352], [-4.508, 5.335, -13.275], [-0.595, 7.686, -12.34], [-3.67, 7.961, -12.253], [-2.785, 3.171, -12.295], [-5.573, 10.154, -12.212], [-5.985, 2.917, -12.112], [3.461, 9.728, -12.239], [-7.407, 5.456, -12.211], [0.747, 5.225, -12.138], [-2.359, 5.651, -11.21], [2.037, 7.472, -11.078], [-6.992, 7.944, -11.05], [-1.798, 9.699, -10.978], [-0.345, 2.647, -10.813], [-3.848, 12.761, -10.698], [1.538, 10.53, -10.426], [-5.279, 4.848, -10.296], [-4.434, 9.16, -9.687], [-0.229, 4.73, -9.121], [-4.566, 2.535, -8.344], [-4.56, 11.572, -8.204], [-0.115, 2.005, -8.206], [-4.67, 6.8, -8.164], [-0.03, 7.24, -8.095], [2.284, 6.956, -6.547], [-2.399, 2.342, -6.542], [-2.329, 6.94, -6.519], [-2.214, 11.574, -6.588], [-7.028, 6.97, -6.588], [2.32, 9.278, -4.92], [-2.32, 4.639, -4.92], [-2.32, 9.278, -4.92], [-6.959, 4.639, -4.92], [-6.959, 9.278, -4.92], [-4.639, 9.278, -3.28], [0.0, 0.0, -3.28], [0.0, 4.639, -3.28], [0.0, 9.278, -3.28], [-4.639, 4.639, -3.28], [-4.639, 11.598, -1.64], [0.0, 2.32, -1.64], [0.0, 6.959, -1.64], [0.0, 11.598, -1.64], [-4.639, 6.959, -1.64], [-2.32, 6.959, 0.0], [-2.32, 11.598, 0.0], [-6.959, 6.959, 0.0], [2.32, 6.959, 0.0], [-2.32, 2.32, 0.0], [-2.32, 9.278, 1.64], [-6.959, 4.639, 1.64], [-6.959, 9.278, 1.64], [2.32, 9.278, 1.64], [-2.32, 4.639, 1.64], [0.0, 4.639, 3.28], [0.0, 9.278, 3.28], [-4.639, 4.639, 3.28], [-4.639, 9.278, 3.28], [0.0, 0.0, 3.28], [0.0, 6.959, 4.92], [0.0, 11.598, 4.92], [-4.639, 6.959, 4.92], [-4.639, 11.598, 4.92], [0.0, 2.32, 4.92], [-6.978, 6.863, 6.572], [2.306, 6.898, 6.559], [-2.299, 2.393, 6.547], [-2.3, 6.877, 6.547], [-2.304, 11.54, 6.581], [-2.509, 9.218, 8.126], [-2.531, 4.628, 8.216], [2.418, 9.258, 8.137], [-6.742, 9.205, 8.193], [-7.167, 4.639, 8.33], [-0.023, 4.518, 9.364], [-0.077, 9.351, 9.391], [-4.784, 13.5, 10.184], [2.351, 4.891, 10.897], [-6.452, 5.52, 10.928], [-4.364, 10.32, 10.997], [-5.094, 2.527, 11.084], [-2.701, 6.857, 11.15], [0.988, 7.169, 11.216], [-1.086, 2.303, 11.236], [-5.176, 7.573, 12.22], [-2.985, 12.238, 12.246], [-0.704, 5.1, 12.242], [-1.592, 9.582, 12.284], [3.39, 7.413, 12.345], [-3.934, 4.878, 12.344], [1.245, 2.769, 12.392], [1.363, 9.814, 12.382], [-0.395, 0.625, 13.429], [1.964, 5.251, 13.62], [-6.694, 5.173, 13.654], [-2.181, 2.85, 13.623], [0.123, 7.46, 13.673], [-4.41, 9.843, 13.633], [-5.058, 2.777, 13.709], [-2.696, 7.476, 13.688], [-4.696, 7.769, 14.204], [-1.228, 8.975, 14.231], [-8.132, 6.535, 14.226], [-2.376, 12.425, 14.234], [2.293, 10.028, 14.217], [-0.031, 5.363, 14.223], [-3.564, 4.27, 14.262], [-5.81, 11.208, 14.303], [-4.194, 12.372, 15.135], [-6.505, 7.685, 15.123], [2.417, 8.111, 15.147], [0.095, 3.44, 15.135], [-1.864, 5.3, 15.164], [-2.227, 10.463, 15.238], [-4.52, 5.823, 15.203], [0.448, 9.939, 15.221], [0.65, 6.079, 16.154], [-3.99, 8.437, 16.138], [-1.671, 1.436, 16.141], [-6.296, 3.792, 16.169], [-5.952, 10.299, 16.219], [-1.32, 7.947, 16.173], [-8.279, 5.652, 16.173], [-3.633, 3.312, 16.173], [-0.034, 2.313, 17.472], [-4.662, 4.64, 17.494], [2.277, 6.952, 17.496], [-2.361, 9.288, 17.451], [-5.674, 8.414, 17.412], [-1.026, 6.104, 17.443], [-3.367, 13.081, 17.414], [1.278, 10.742, 17.424], [1.512, 3.781, 17.636], [-3.123, 6.114, 17.639], [3.82, 8.412, 17.684], [-0.817, 10.726, 17.703], [-1.278, 3.994, 17.638], [-5.928, 6.322, 17.638], [1.043, 8.636, 17.67], [-3.603, 10.99, 17.688], [-8.332, 5.605, 18.915], [-3.692, 3.284, 18.885], [-6.014, 10.246, 18.94], [-1.376, 7.936, 18.897], [0.63, 6.128, 18.878], [-4.015, 8.458, 18.847], [-1.7, 1.496, 18.867], [-6.348, 3.814, 18.874], [-6.453, 7.737, 20.074], [-1.809, 5.415, 20.06], [-4.142, 12.384, 20.138], [0.502, 10.056, 20.105], [0.05, 3.329, 20.071], [-4.603, 5.646, 20.057], [2.359, 7.973, 20.125], [-2.301, 10.288, 20.134], [1.593, 4.776, 20.36], [-3.052, 7.096, 20.287], [3.899, 9.43, 20.298], [-0.752, 11.74, 20.292], [-2.038, 3.318, 20.357], [-6.681, 5.646, 20.401], [0.261, 7.97, 20.378], [-4.39, 10.3, 20.412], [-8.394, 5.657, 21.65], [-3.769, 3.29, 21.587], [-6.084, 10.332, 21.66], [-1.44, 7.983, 21.617], [-1.779, 1.448, 21.591], [-6.452, 3.763, 21.582], [0.523, 6.118, 21.59], [-4.11, 8.432, 21.556]]}}], "notes_on_the_results": {"notes": ["in cell 2 the two interfaces together are rich in the semiconductor's anions, as the search could choose among a face's endings and add atoms; a real contact with fewer to draw on could have another barrier", "the search could add or remove atoms at the chemical potentials given, as if from a reservoir, and the interface energy includes what that gained; had the two crystals been their only source, with pure elements left over, the same cells would give 0.96 J/m², or less if those elements reacted in turn", "the calculated gap is 0.2 to 0.4 eV narrower than the measured one"]}, "run_times": ["structure search with the learned potential PET-MAD, 2 runs (111 to 195 atoms): 960 to 1,019 s each on 16 vCPUs (AMD EPYC, Intel Xeon).", "r²SCAN relaxation in our DFT code (111 atoms): 101 s on 16 vCPUs (AMD EPYC).", "r²SCAN single point in our DFT code (111 atoms): 748 s on 16 vCPUs (AMD EPYC).", "r²SCAN relaxation in our DFT code (195 atoms): 213 s on 60 vCPUs (Intel Xeon).", "r²SCAN single point in our DFT code (195 atoms): 366 s on 60 vCPUs (Intel Xeon)."]}